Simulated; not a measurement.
{"property": "hyperfine couplings of a paramagnetic defect, as ESR and ENDOR would see them", "host": "wurtzite GaN", "formula": "GaN", "defect": "As on a site of N next to Fe on a site of Ga", "symbol": "As_N–Fe_Ga", "charge": 1, "spin_S": "2", "method": "Every coupling is calculated by DFT, and not measured, in the plane-wave PAW program VASP 6.6.1 (a patched build), with the tensors as in Szász, Hornos, Marsman and Gali (Phys. Rev. B 88, 075202). Each is under its method's name: the screened hybrid HSE06; DD-PBE0, an unscreened hybrid with a share of 1/ε∞ = 0.184 of exact exchange (with ε∞ from r²SCAN in our DFT code); the meta-GGA r²SCAN; or the GGA PBEsol. With less exact exchange a trapped carrier tends to spread further. The cell has 156 sites, on r²SCAN's lattice from our DFT code, with the Γ point alone, a cutoff of 405 eV and the PAW files As_GW, Fe_pv, Ga_d_GW and N. The starting structure and the spin came from an earlier search over sites, shapes and spins, in r²SCAN and HSE06 in our DFT code. HSE06 relaxed it at that spin, aiming at forces under 0.05 eV/Å. Each method was then made self-consistent at that one structure and spin, from HSE06's orbitals. To show the one k-point's error, which is probably smaller in the hybrids, PBEsol was also run on a 2×2×2 Monkhorst–Pack mesh. The contact term includes VASP's perturbative term for the core's polarisation at Fe and N, which VASP finds with a GGA's potential in every method. It leaves out the frozen core's polarisation at As and Ga. No zero-field splitting is given, since this method can't give one for spins on heavier atoms or on separate anions. The calculation is scalar-relativistic, with no spin–orbit coupling, and so has no g shift and no orbital term. It has no vibrations either. Nuclear spins, moments and abundances are from EasySpin's table, after Stone (IAEA INDC(NDS)-0658 and 0650).", "lab_check": "For transition-metal guests' own nuclei, the method missed its check against 28 measured couplings: HSE06's median error in a coupling's size was 39%, with 8 within 30%. DD-PBE0's was 39%, r²SCAN's 51% and PBEsol's 48%. Even the 16 d³ and d⁵ ions of V to Fe, which have little orbital moment, were all too small in size in HSE06, by 30 to 57%. The 5 d⁷ and d⁸ ions of Co, Ni and Cu, whose orbital term is left out, were all too large, by 15 to 216%. For nuclei other than transition-metal guests' own, the method passed its check against 73 measured couplings of 45 centres: HSE06's median error in a coupling's size was 7%, with 65 within 30%. DD-PBE0's was 7%, r²SCAN's 10% and PBEsol's 19%. HSE06's median error in 16 measured quadrupole couplings' sizes was 8%, and 58 of 71 centres had the point group of their source's model. Signs weren't checked, and many of the measured values were read from abstracts or from others' tables. Another 8 measured centres have no finished calculation.", "known_error": "In tests in HSE06 on a few centres, the largest coupling of the atom with the most spin changed by up to 7% in a cell twice as large (5 centres, in SiC, AlN, Si₃N₄ and HfO₂), by up to 3% with a higher cutoff and finer grids (9 centres), and by under 1% when relaxed further (10). In the first two of those tests, weaker couplings changed by up to 11% and 6%. All of those were at the Γ point. For five more centres in smaller cells of InGaZnO₄, In₂O₃ and ZnO, three of them at a mean-value point, the higher cutoff and finer grids changed none by over 4%. In narrower gaps the spin reaches further, and the errors are larger: for Se⁺ in Si, in PBEsol, 512 sites on a mesh changed the nearest Si's coupling by about 20%, and a weaker one by over a factor of two. Each PAW file was tested on a few small radicals or free ions, against all-electron X2C in PySCF in the same functional, with the coupling's operator by our own code. Each isotope below has VASP's error in a for the worst test with s-like spin, and for the worst with pure p or d spin, whose a comes from polarisation alone, where there was such a test. Those errors are percentages of the all-electron HSE06 value, and a positive one lies on the side away from zero. With p or d spin, much of r²SCAN's and PBEsol's difference from HSE06 in a is this error in the core's treatment, so b and the atoms' spins compare the functionals more fairly. The field gradients weren't tested in that way. Quadrupole couplings of B, Zn, Ga, Ge and In may be somewhat off. Searching 61 defects again, with three times the random moves, found a lower state at 7 of their 183 stable charges (4%).", "definitions": "Couplings are for H = S·A·I, with the state's whole spin S, and include the sign of the isotope's magnetic moment. The isotropic part a is the contact term. The axial part b is half of the dipolar principal value of largest size, so an axial tensor has a + 2b along its axis and a − b across it. At g = 2, 28.0 MHz splits a line by 1 mT. Vzz is the electric field gradient's principal value of largest size, and η is |Vxx − Vyy|/|Vzz|. In the methods other than HSE06, b and Vzz are from the principal values whose axes lie nearest to HSE06's. An atom's spin is the net spin, in electrons, of all the space that is nearer to it than to any other atom, so a vacancy's is shared among its neighbours. The parts by angular momentum are those within its PAW sphere, which misses much of a diffuse orbital and can take in some of a neighbour's. Places are in Å from the defect's middle. They and the axes are in the Cartesian frame of the primitive cell below. A small v is a vacancy.", "notes": ["In HSE06 the opposed spins add to -0.27, with up to -0.22 on one atom. If that is a further unpaired electron, and not just polarisation, one determinant isn't a pure spin state, and these couplings lack the projection on to one, which can change them by a third or more.", "Spin lies in the d shell of Fe. Except in high-spin d⁵ and octahedral d³, the missing orbital term can change its couplings by up to a factor of three, or even their sign."], "structure_in_HSE06": {"in_words": "One As lies on a 4-fold site of N, with 1 Fe at 2.30 Å and 3 Ga at 2.32 Å. One Fe lies 0.52 Å from a 4-fold site of Ga, with 3 N at 1.91 Å and 1 As at 2.30 Å. Those two atoms are 2.30 Å apart.", "atoms_as_element_x_y_z_spin": ["As 0.00 0.00 1.15 -0.22", "Fe 0.00 0.00 -1.15 3.68", "N 1.65 0.95 -1.30 0.13", "N 0.00 -1.90 -1.30 0.13", "N -1.65 0.95 -1.30 0.13", "Ga 0.00 -2.15 2.02 0.01", "Ga -1.86 1.07 2.02 0.01", "Ga 1.86 1.07 2.02 0.01", "N 0.00 0.00 -3.81 0.02"]}, "spin_on_all_atoms_by_element": {"HSE06": {"As": -0.22, "Fe": 3.68, "Ga": 0.09, "N": 0.45}, "DD-PBE0": {"As": -0.18, "Fe": 3.56, "Ga": 0.1, "N": 0.51}, "r²SCAN": {"As": -0.14, "Fe": 3.43, "Ga": 0.12, "N": 0.59}, "PBEsol": {"As": -0.05, "Fe": 3.13, "Ga": 0.18, "N": 0.74}, "PBEsol on the mesh": {"As": -0.06, "Fe": 3.13, "Ga": 0.18, "N": 0.74}}, "isotopes": {"⁷⁵As": {"I": "3/2", "γ/2π_MHz/T": 7.315, "Q_barn": 0.314, "natural_abundance_percent": 100.0, "tests_on_radicals": {"with s-like spin": {"all_electron_a_in_HSE06_MHz": 1127, "VASP's_error_percent": {"HSE06": 2, "r²SCAN": -3, "PBEsol": 3}}, "with pure p spin": {"all_electron_a_in_HSE06_MHz": -25.0, "VASP's_error_percent": {"HSE06": 43, "r²SCAN": 218, "PBEsol": -30}}, "VASP's_error_in_b_in_HSE06_percent": 1}}, "⁵⁷Fe": {"I": "1/2", "γ/2π_MHz/T": 1.379, "natural_abundance_percent": 2.119, "tests_on_radicals": {"with pure d spin": {"all_electron_a_in_HSE06_MHz": -40.0, "VASP's_error_percent": {"HSE06": -3, "r²SCAN": 23, "PBEsol": 2}}}}, "⁶⁹Ga": {"I": "3/2", "γ/2π_MHz/T": 10.248, "Q_barn": 0.171, "natural_abundance_percent": 60.108, "tests_on_radicals": {"with s-like spin": {"all_electron_a_in_HSE06_MHz": 1783, "VASP's_error_percent": {"HSE06": -1, "r²SCAN": -3, "PBEsol": 0}}, "with pure p spin": {"all_electron_a_in_HSE06_MHz": -310, "VASP's_error_percent": {"HSE06": 22, "r²SCAN": 31, "PBEsol": 5}}, "VASP's_error_in_b_in_HSE06_percent": -2}}, "¹⁴N": {"I": "1", "γ/2π_MHz/T": 3.078, "Q_barn": 0.02044, "natural_abundance_percent": 99.632, "tests_on_radicals": {"with s-like spin": {"all_electron_a_in_HSE06_MHz": 127, "VASP's_error_percent": {"HSE06": 2, "r²SCAN": 13, "PBEsol": 5}}, "with pure p spin": {"all_electron_a_in_HSE06_MHz": 26.2, "VASP's_error_percent": {"HSE06": 6, "r²SCAN": 67, "PBEsol": 22}}, "VASP's_error_in_b_in_HSE06_percent": 3}}}, "about_the_shells": "No symmetry was imposed on the runs. The approximate point group has those of the crystal's operations that keep the nearby atoms within 0.07 Å (0.2 Å in a flexible network, if its bonds match), and the main spins and their couplings within 15%, in HSE06 or on a mesh if one was run. Spins and tensors are averaged over it, since the supercell and its k-point often have less symmetry than the defect. Where they split like nuclei by more than that, the group found is too low. A shell is the nuclei of one element that lie about as far from the defect's middle and whose principal values match within about 5% of the largest, by symmetry or by chance. Its values are their mean, and its place, neighbours and axis are those of one of them. Only the defect's own atoms, those with the most spin and the most strongly coupled are given, and none that lies nearly as close to the defect's image in the next cell. The values are for one frozen structure, whose spin can be gathered on fewer atoms than ESR finds. A real centre that hops or tunnels between like distortions shows their average, and one on another of the host's sites may differ.", "approximate_point_group": "C3v", "shells": [{"nucleus": "⁷⁵As", "count": 1, "role": "the defect's own", "place_Å": "0.00 0.00 1.15", "from_the_nearest_atom_with_the_most_spin_Å": 2.3, "neighbours": "1 Fe at 2.30 Å and 3 Ga at 2.32 Å", "spin_on_each_atom": {"HSE06": -0.216, "DD-PBE0": -0.178, "r²SCAN": -0.143, "PBEsol": -0.053, "PBEsol on the mesh": -0.055}, "spin_in_its_sphere_in_HSE06": {"s": 0.001, "p": -0.143, "d": 0.003}, "isotropic_a_MHz": {"HSE06": 21.3, "DD-PBE0": 17.1, "r²SCAN": 14.1, "PBEsol": -0.4, "PBEsol on the mesh": -0.44}, "axial_b_MHz": {"HSE06": -27.2, "DD-PBE0": -24.1, "r²SCAN": -22.1, "PBEsol": -17.3, "PBEsol on the mesh": -17.2}, "principal_values_in_HSE06_MHz": [48.5, 48.5, -33.1], "axis_of_b_in_HSE06": "0.00 0.00 1.00", "quadrupole_coupling_eQVzz/h_MHz": {"HSE06": 267, "DD-PBE0": 251, "r²SCAN": 220, "PBEsol": 180, "PBEsol on the mesh": 180}, "η_in_HSE06": 0.0}, {"nucleus": "⁵⁷Fe", "count": 1, "role": "the defect's own and the one with the most spin in HSE06", "place_Å": "0.00 0.00 -1.15", "neighbours": "3 N at 1.91 Å and 1 As at 2.30 Å", "spin_on_each_atom": {"HSE06": 3.681, "DD-PBE0": 3.562, "r²SCAN": 3.433, "PBEsol": 3.135, "PBEsol on the mesh": 3.133}, "spin_in_its_sphere_in_HSE06": {"s": 0.024, "p": 0.061, "d": 3.534}, "isotropic_a_MHz": {"HSE06": -10.7, "DD-PBE0": -10.2, "r²SCAN": -6.16, "PBEsol": -8.74, "PBEsol on the mesh": -8.73}, "core's_part_of_a_in_HSE06_MHz": -30.2, "axial_b_MHz": {"HSE06": -2.9, "DD-PBE0": -3.04, "r²SCAN": -3.06, "PBEsol": -3.47, "PBEsol on the mesh": -3.5}, "principal_values_in_HSE06_MHz": [-16.5, -7.75, -7.75], "axis_of_b_in_HSE06": "0.00 0.00 1.00"}, {"nucleus": "⁶⁹Ga", "count": 6, "place_Å": "-1.60 2.78 -0.62", "from_the_nearest_atom_with_the_most_spin_Å": 3.25, "neighbours": "4 N at 1.94 to 1.95 Å", "spin_on_each_atom": {"HSE06": 0.01, "DD-PBE0": 0.011, "r²SCAN": 0.011, "PBEsol": 0.014, "PBEsol on the mesh": 0.014}, "spin_in_its_sphere_in_HSE06": {"s": 0.002, "p": 0.006, "d": 0.004}, "isotropic_a_MHz": {"HSE06": 10.3, "DD-PBE0": 11.1, "r²SCAN": 12.0, "PBEsol": 15.6, "PBEsol on the mesh": 16.9}, "axial_b_MHz": {"HSE06": 1.45, "DD-PBE0": 1.52, "r²SCAN": 1.55, "PBEsol": 1.69, "PBEsol on the mesh": 1.67}, "principal_values_in_HSE06_MHz": [13.2, 9.19, 8.44], "axis_of_b_in_HSE06": "-0.07 0.94 0.34", "quadrupole_coupling_eQVzz/h_MHz": {"HSE06": -5.72, "DD-PBE0": -5.71, "r²SCAN": -5.6, "PBEsol": -5.52, "PBEsol on the mesh": -5.57}, "η_in_HSE06": 0.65}, {"nucleus": "⁶⁹Ga", "count": 3, "place_Å": "1.86 1.07 2.02", "from_the_nearest_atom_with_the_most_spin_Å": 3.83, "neighbours": "3 N at 1.92 to 1.93 Å and 1 As at 2.32 Å", "spin_on_each_atom": {"HSE06": 0.005, "DD-PBE0": 0.008, "r²SCAN": 0.011, "PBEsol": 0.017, "PBEsol on the mesh": 0.017}, "spin_in_its_sphere_in_HSE06": {"s": 0.002, "p": 0.005, "d": -0.001}, "isotropic_a_MHz": {"HSE06": 8.23, "DD-PBE0": 7.47, "r²SCAN": 7.3, "PBEsol": 5.9, "PBEsol on the mesh": 6.18}, "axial_b_MHz": {"HSE06": 0.79, "DD-PBE0": 1.03, "r²SCAN": 1.39, "PBEsol": 2.03, "PBEsol on the mesh": 1.98}, "principal_values_in_HSE06_MHz": [9.81, 7.53, 7.34], "axis_of_b_in_HSE06": "0.74 0.43 0.51", "quadrupole_coupling_eQVzz/h_MHz": {"HSE06": 22.3, "DD-PBE0": 21.8, "r²SCAN": 20.4, "PBEsol": 20.9, "PBEsol on the mesh": 20.9}, "η_in_HSE06": 0.43}, {"nucleus": "⁶⁹Ga", "count": 3, "place_Å": "-1.64 0.94 -3.28", "from_the_nearest_atom_with_the_most_spin_Å": 2.85, "neighbours": "4 N at 1.92 to 1.98 Å", "spin_on_each_atom": {"HSE06": 0.002, "DD-PBE0": 0.003, "r²SCAN": 0.003, "PBEsol": 0.007, "PBEsol on the mesh": 0.007}, "spin_in_its_sphere_in_HSE06": {"s": 0.001, "p": -0.001, "d": 0.003}, "isotropic_a_MHz": {"HSE06": 6.0, "DD-PBE0": 6.27, "r²SCAN": 5.58, "PBEsol": 6.86, "PBEsol on the mesh": 6.35}, "axial_b_MHz": {"HSE06": 0.77, "DD-PBE0": 0.82, "r²SCAN": 0.8, "PBEsol": 1.02, "PBEsol on the mesh": 1.05}, "principal_values_in_HSE06_MHz": [7.53, 5.52, 4.94], "axis_of_b_in_HSE06": "0.43 -0.25 0.87", "quadrupole_coupling_eQVzz/h_MHz": {"HSE06": 14.7, "DD-PBE0": 14.7, "r²SCAN": 14.3, "PBEsol": 13.9, "PBEsol on the mesh": 13.9}, "η_in_HSE06": 0.94}, {"nucleus": "¹⁴N", "count": 3, "place_Å": "-1.65 0.95 -1.30", "from_the_nearest_atom_with_the_most_spin_Å": 1.91, "neighbours": "1 Fe at 1.91 Å and 3 Ga at 1.95 to 1.98 Å", "spin_on_each_atom": {"HSE06": 0.127, "DD-PBE0": 0.139, "r²SCAN": 0.152, "PBEsol": 0.169, "PBEsol on the mesh": 0.168}, "spin_in_its_sphere_in_HSE06": {"s": 0.006, "p": 0.074}, "isotropic_a_MHz": {"HSE06": 3.77, "DD-PBE0": 3.68, "r²SCAN": 5.16, "PBEsol": 3.12, "PBEsol on the mesh": 3.19}, "core's_part_of_a_in_HSE06_MHz": -1.46, "axial_b_MHz": {"HSE06": 0.78, "DD-PBE0": 0.79, "r²SCAN": 0.83, "PBEsol": 0.75, "PBEsol on the mesh": 0.73}, "principal_values_in_HSE06_MHz": [5.33, 3.28, 2.69], "axis_of_b_in_HSE06": "0.86 -0.50 -0.07", "quadrupole_coupling_eQVzz/h_MHz": {"HSE06": 0.58, "DD-PBE0": 0.58, "r²SCAN": 0.56, "PBEsol": 0.57, "PBEsol on the mesh": 0.57}, "η_in_HSE06": 0.91}, {"nucleus": "⁶⁹Ga", "count": 1, "place_Å": "0.00 0.00 -5.81", "from_the_nearest_atom_with_the_most_spin_Å": 4.66, "neighbours": "4 N at 1.94 to 2.00 Å", "spin_on_each_atom": {"HSE06": 0.003, "DD-PBE0": 0.003, "r²SCAN": 0.002, "PBEsol": 0.002, "PBEsol on the mesh": 0.002}, "spin_in_its_sphere_in_HSE06": {"p": 0.002}, "isotropic_a_MHz": {"HSE06": 1.61, "DD-PBE0": 1.6, "r²SCAN": 1.94, "PBEsol": 1.48, "PBEsol on the mesh": 1.69}, "axial_b_MHz": {"HSE06": 0.6, "DD-PBE0": 0.54, "r²SCAN": 0.52, "PBEsol": 0.37, "PBEsol on the mesh": 0.36}, "principal_values_in_HSE06_MHz": [2.8, 1.02, 1.02], "axis_of_b_in_HSE06": "0.00 0.00 1.00", "quadrupole_coupling_eQVzz/h_MHz": {"HSE06": 13.0, "DD-PBE0": 12.8, "r²SCAN": 12.7, "PBEsol": 12.2, "PBEsol on the mesh": 12.4}, "η_in_HSE06": 0.0}, {"nucleus": "¹⁴N", "count": 1, "place_Å": "0.00 0.00 -3.81", "from_the_nearest_atom_with_the_most_spin_Å": 2.66, "neighbours": "4 Ga at 1.97 to 2.00 Å", "spin_on_each_atom": {"HSE06": 0.021, "DD-PBE0": 0.019, "r²SCAN": 0.018, "PBEsol": 0.015, "PBEsol on the mesh": 0.014}, "spin_in_its_sphere_in_HSE06": {"s": 0.002, "p": 0.016}, "isotropic_a_MHz": {"HSE06": 1.03, "DD-PBE0": 0.9, "r²SCAN": 1.03, "PBEsol": 0.58, "PBEsol on the mesh": 0.58}, "core's_part_of_a_in_HSE06_MHz": -0.28, "axial_b_MHz": {"HSE06": 0.44, "DD-PBE0": 0.4, "r²SCAN": 0.37, "PBEsol": 0.27, "PBEsol on the mesh": 0.26}, "principal_values_in_HSE06_MHz": [1.91, 0.59, 0.59], "axis_of_b_in_HSE06": "0.00 0.00 1.00", "quadrupole_coupling_eQVzz/h_MHz": {"HSE06": 0.29, "DD-PBE0": 0.28, "r²SCAN": 0.29, "PBEsol": 0.29, "PBEsol on the mesh": 0.31}, "η_in_HSE06": 0.0}], "agreement_between_methods": {"about": "Each is against HSE06. The overlap is 1 − Σ|s − s′|/Σ(|s| + |s′|) over all atoms, and is 1 where their spins are the same. The counts and the mean are over the shells above that have a principal value of 5 MHz or more in HSE06, and the mean is of the changes' sizes, in the principal value whose axis lies nearest to that of HSE06's largest.", "DD-PBE0": {"overlap_of_the_atoms'_spins": 0.97, "shells_with_the_same_sign_of_a": "6 of 6", "same_strongest_shell": true, "mean_change_in_the_largest_principal_value_percent": 5}, "r²SCAN": {"overlap_of_the_atoms'_spins": 0.94, "shells_with_the_same_sign_of_a": "6 of 6", "same_strongest_shell": true, "mean_change_in_the_largest_principal_value_percent": 17}, "PBEsol": {"overlap_of_the_atoms'_spins": 0.87, "shells_with_the_same_sign_of_a": "5 of 6", "same_strongest_shell": true, "mean_change_in_the_largest_principal_value_percent": 24}}, "host_crystal": {"space_group": "P6_3mc", "primitive_cell_Å": ["3.1839 0.0000 0.0000", "-1.5920 2.7574 0.0000", "0.0000 0.0000 5.1846"], "supercell_matrix": [[3, -1, 1], [-2, -3, 2], [1, -2, -2]], "nearest_image_Å": 12.6}, "run_times": ["a rough start in PBEsol or PBEsol+U, an HSE06 relaxation, and the couplings in HSE06 and then in the three other methods, and in PBEsol on a mesh, in VASP (156 atoms): 7,388 s on 32 vCPUs (AMD EPYC)."]}